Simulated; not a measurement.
{"formula": "Sr2SnBiP", "space_group": "P2_1/m", "property": "electric field gradients and quadrupole couplings", "method": {"name": "r²SCAN+rVV10", "program": "dft", "known_error": "In our tests on 74 crystals, 83 quadrupole couplings of various elements lay typically 10% from the measured ones, and within 25% four times in five, though small ones can be far off."}, "notes": ["The gradients are for atoms at rest. Vzz is the tensor's principal value of largest size. A coupling is the size of eQVzz/h, for the isotope's tabulated quadrupole moment Q (Stone, IAEA, INDC(NDS)-0833, 2021, and for Bi arXiv:2503.19488). A site's number counts its element's sites in the structure's order. The gradients are calculated with harder PAW data than usual, which can change the gradients at elements other than Bi by about a tenth.", "Spin–orbit coupling is left out, which can move the gradients at and beside Sn and Bi. In our tests it moved some heavy elements' by next to nothing, and Bi's in Bi₂Se₃ by over half.", "The remaining notes are on the crystal's structure and ground state.", "The ground state's two gaps alone don't show whether spin–orbit coupling has inverted the bands.", "Without spin–orbit coupling, the gap in r²SCAN+rVV10 of a compound of Pb, Bi or Po can be far wider than the real one, as it is in PbTe and Bi₂Te₃.", "With spin–orbit coupling a gap in r²SCAN+rVV10 is usually too narrow, unless the bands are inverted, so it needn't be nearer the real one than the gap without."], "values": {"sites": {"Sr1": {"Vzz_1e21_V_per_m2": 3.24, "asymmetry": 0.56, "isotope": "87Sr", "quadrupole_coupling_size_MHz": 23.9, "highest_NQR_line_MHz": 3.88}, "Sr2": {"Vzz_1e21_V_per_m2": -3.31, "asymmetry": 0.0, "isotope": "87Sr", "quadrupole_coupling_size_MHz": 24.4, "highest_NQR_line_MHz": 4.07}, "Sn": {"Vzz_1e21_V_per_m2": -12.8, "asymmetry": 0.15}, "Bi": {"Vzz_1e21_V_per_m2": -76.0, "asymmetry": 0.14, "Vzz_axis": "at 88° to its shortest bond (to Sn)", "isotope": "209Bi", "quadrupole_coupling_size_MHz": 775, "highest_NQR_line_MHz": 129}, "P": {"Vzz_1e21_V_per_m2": 6.86, "asymmetry": 0.01}}}, "structure": {"cell": {"a": 7.124, "b": 4.492, "c": 10.996, "beta": 105.62}, "sites": [["Sr", "2e", 0.1285, 0.25, 0.3648], ["Sr", "2e", 0.7746, 0.25, 0.0107], ["Sn", "2e", 0.3424, 0.25, 0.7804], ["Bi", "2e", 0.6381, 0.25, 0.3923], ["P", "2e", 0.0013, 0.25, 0.8238]], "relaxed_in": "r²SCAN+rVV10", "starting_structure": "a calculated one from the Alexandria database"}, "ground_state": {"method": "r²SCAN+rVV10", "program": "dft", "energy_above_hull_meV_per_atom": 54, "magnetic_order": "none"}, "notes_on_the_results": {"notes": ["By Löwdin's projections, Bi's p orbital along the axis of Vzz holds 1.47 electrons, and the two across it 1.04 each on average. These counts move charge from anions to cations, so they compare only between sites with like neighbours, and to about 0.03 electron. In our tests such counts followed large changes of a gradient, but not always those of about 10%."]}, "run_times": {"this_property": ["r²SCAN+rVV10 single point with electric field gradients (10 atoms, 120 k-points, 800 eV cutoff): 23 s on 16 vCPUs (AMD EPYC).", "r²SCAN+rVV10 single point (10 atoms, 120 k-points): 14 s on 16 vCPUs (AMD EPYC).", "Together these used 9.9 vCPU-minutes."]}}